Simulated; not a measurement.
{"formula": "Au2Sb", "space_group": "Cmcm", "property": "relaxed structure and formation energy", "method": {"name": "r²SCAN", "program": "dft", "known_error": "On compounds other than oxides and halides in our tests, it missed measured formation enthalpies by 0.06 eV per atom and volumes by 1.6% on average. Its competing phases and elements may have used any of our builds. Put on one zero, their energies agreed within 0.13 meV per atom in nine of ten, but about one magnetic run in fifty ended in another state."}, "notes": ["A learned potential took the relaxation's first steps, and DFT finished it. No distortion of lower symmetry was looked for, except any that an order of spins or orbitals brings, so the crystal may be unstable against one.", "The values with spin–orbit coupling rest on a further run, with no atom moved. All the others leave it out.", "The hull is built from a list of measured and predicted phases of these elements, in the same method. Most of those were relaxed by a learned potential and then loosely by DFT, which in a few left the potential's cell as it was.", "In our tests the cohesive energies of 22 transition metals missed by 0.4 eV per atom on average, and a compound carries its elements' errors in proportion.", "The states at the Fermi level are averaged over about 0.1 eV.", "A label such as Au1 counts that element's sites, in the structure's order.", "The formation energy is relative to fcc Au and rhombohedral Sb."], "values": {"formation_energy_eV_per_atom": 0.041, "energy_above_hull_meV_per_atom": 71, "cohesive_energy_eV_per_atom": 3.09, "band_gap_eV": 0.0, "states_at_fermi_level_per_eV_per_atom": 0.38, "unenhanced_sommerfeld_coefficient_mJ_per_K2_per_mol_of_atoms": 0.9, "density_g_per_cm3": 13.71, "volume_Å3_per_atom": 20.83, "magnetic_order": "none", "formation_energy_with_spin_orbit_eV_per_atom": 0.046, "band_gap_with_spin_orbit_eV": 0.0, "states_at_fermi_level_with_spin_orbit_per_eV_per_atom": 0.38, "dimensions_of_bonding": 3, "is_polar": false, "nearest_neighbours_Å": {"Au–Au": 2.84, "Au–Sb": 2.84}, "neighbours": {"Au1": "6 Au (2 at 2.84 and 4 at 2.95 Å) and 4 Sb at 3.07 Å", "Au2": "4 Sb at 2.84 Å and 4 Au at 2.95 Å", "Sb": "8 Au (4 at 2.84 and 4 at 3.07 Å)"}, "shortest_distances_of_other_pairs_Å": {"Sb–Sb": 3.73}, "lowest_mixture_of_other_formulas": [{"formula": "AuSb2", "space_group": "Pa-3", "share_of_atoms": 0.5, "formation_energy_eV_per_atom": -0.059, "structure_is_from": "the Materials Project"}, {"formula": "Au", "share_of_atoms": 0.5}], "energy_above_that_mixture_meV_per_atom": 71}, "structure": {"cell": {"a": 3.727, "b": 11.815, "c": 5.676}, "sites": [["Au", "4a", 0, 0, 0], ["Au", "4c", 0, 0.3488, 0.25], ["Sb", "4c", 0, 0.6676, 0.25]], "relaxed_in": "r²SCAN", "before_relaxation": {"source": "a calculated one from the Alexandria database", "space_group": "Cmcm", "cell": {"a": 3.759, "b": 11.839, "c": 5.768}, "sites": [["Au", "4a", 0, 0, 0], ["Au", "4c", 0, 0.35, 0.25], ["Sb", "4c", 0, 0.6691, 0.25]]}}, "notes_on_the_results": {"notes": ["Another structure of this formula, one from Alexandria in space group Pnma, lies 31 meV per atom below the crystal. That structure has a formation energy of 0.010 eV per atom and 22.4 Å³ per atom, and is listed with 12 atoms in its primitive cell. On its own mesh of k-points, that structure's gap is zero in r²SCAN.", "No lower state came from starting with parallel or opposed spins."]}, "run_times": {"relaxation_and_ground_state": ["The learned potential PET-MAD, first guess at the structure, which DFT may not use (6 atoms): 9 s on 4 vCPUs (AMD EPYC).", "r²SCAN single point, 10 runs: from 9 s (6 atoms, 420 k-points, light settings) to 33 s (12 atoms, 160 k-points, spin-polarised, light settings) on 4 vCPUs (AMD EPYC), summing to 3.1 min.", "r²SCAN single point, 2 runs (12 atoms, 210 k-points, spin-polarised, light settings): 12 to 13 s each on 16 vCPUs (AMD EPYC).", "r²SCAN relaxation (6 atoms, 320 k-points, 5 steps): 21 s on 4 vCPUs (AMD EPYC).", "r²SCAN relaxation (6 atoms, 756 k-points, 4 steps): 10 s on 16 vCPUs (AMD EPYC).", "r²SCAN single point with band energies (6 atoms, 384 k-points, bands at 301 k-points): 8 s on 16 vCPUs (AMD EPYC).", "r²SCAN single point with density of states (6 atoms, 144 k-points, 1,152-point k-mesh for the density of states): 14 s on 4 vCPUs (AMD EPYC).", "r²SCAN+SOC single point with density of states (6 atoms, 144 k-points, 1,152-point k-mesh for the density of states): 18 s on 16 vCPUs (AMD EPYC).", "Together these used 32 vCPU-minutes."]}}